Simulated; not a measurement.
{"material": "amorphous SiO₂/largely crystalline HfO₂ with an oxide layer of 75% Ag and 25% Mo", "family": "dipole layers between amorphous silica and largely crystalline hafnia", "design": {"dopant": "Mo", "codopant": "Ag", "share": 75}, "added_cations_1e14_per_cm2": {"Ag": 5.44, "Mo": 1.81}, "method": "Learned potentials made this structure. NEP89 quenched the two films, and PET-MAD relaxed them, and then, with every mass set to 25 u, melted the middle of the stack at 5000 K, held it at 3200 K for 4.5 ps, cooled it to 1400 K in 9 ps and then to 100 K, and relaxed it. r²SCAN at 500 eV (PAW, Γ point, dipole correction) then relaxed it for up to 12 steps, towards 0.12 eV/Å. Atoms tagged 0 stayed where the potentials put them, and those tagged 2 moved as one body. The undoped stacks' and crystalline oxides' values were calculated beforehand in the DFT code, with the same PAW files. A threshold shift is the vacuum step of a blank, which is the same stack with a layer of HfO₂, less this stack's.", "check_against_measurements": "This method missed its check: for six elements, differences between mean shifts were 0.32 V off, where 0.25 was allowed and predicting no change gives 0.44. That supports a large change's direction, and not its size. The other quantities are unchecked. No measured shift was compared for Ag. No measured shift was compared for Mo.", "limits": "There is no silicon channel, gate metal or fixed charge, and the layer was put at the interface by hand. The potentials have no explicit long-range electrostatics. PET-MAD's energies favour large dipoles more than r²SCAN's do, so it probably exaggerates differences between layers. The slab's free faces can set its gap. The melt's height is fixed by an assumed volume for each oxide, which the added thickness mostly repeats.", "note": "This is one small glass. Its step scatters from glass to glass by 0.6 to 1.2 V, depending on the layer, so only the mean of many is a prediction. A state's shares are as the DFT code divides it among the atoms, and another division would give other shares.", "zero_of_the_shifts": "The blank only adds HfO₂ to HfO₂, which should shift nothing, yet its vacuum step lies 0.26 ± 0.05 V from that of the stack with no layer, for an unknown cause. So the zero of these shifts is unsure by about that much, and those from the blank were mostly more negative than the measured ones.", "threshold_shift_of_all_cells_V": {"mean": -0.892, "standard_error": 0.084, "cells": 124, "mean_from_the_stack_with_no_layer": -0.617}, "r2SCAN": {"vacuum_step_hafnia_less_silica_eV": 0.122, "slab_gap_eV": 2.488, "highest_filled_state_shares": {"O": 0.37, "Si": 0.02, "Hf": 0.01, "Ag": 0.6, "Mo": 0.0}, "lowest_empty_state_shares": {"O": 0.41, "Si": 0.05, "Hf": 0.01, "Ag": 0.5, "Mo": 0.03}, "threshold_shift_V": -1.824, "largest_force_left_eV_per_angstrom": 0.073, "dopants": {"Ag": {"effective_coordination_number": 3.23, "oxygen_bond_angstrom": 2.33, "share_of_its_oxygens_on_Si": 0.53, "share_of_its_oxygens_on_Hf": 0.59}, "Mo": {"effective_coordination_number": 4.32, "oxygen_bond_angstrom": 1.819, "share_of_its_oxygens_on_Si": 0.0, "share_of_its_oxygens_on_Hf": 0.8}}, "Si_O_Si_bridges": 44, "oxygens_on_one_Si": 8, "O_O_bonds": 0}, "structure_from_the_learned_potentials": {"cell_angstrom": [10.5, 10.5, 29.0], "elements": "O O O O O Si Si Si Si O Si Si O O O O O O O O Si Si O O Si Si O O O O Si O O Si Si O O Si O O Si Si Si Si O Si O O O O O O Si Si O O O Si O O O O O Si O O O O O Si O O Hf O Hf Hf Hf Hf O O O O O O O O O O O Hf O O O O O O O O O O O O O O Hf Hf Hf O O O O O Hf Hf Hf O O O O O Hf Hf Hf Hf Hf Hf O Hf O Hf Hf O O O O O Hf Hf O O Hf O O O O Ag Ag Mo Mo Ag Ag O O O O Ag O Ag O O O", "tags": "01101001111001001110010101100011110000111111101110000111000000000011100122111121112121122122212112121221121221212121121212212222112211112122211211111111111111111", "positions_angstrom": [[1.5, 6.109, 8.629], [0.218, 4.6, 11.729], [2.097, 6.199, 14.688], [9.453, 1.032, 5.302], [10.438, 1.495, 14.258], [4.208, 8.184, 6.307], [9.647, 2.476, 6.097], [1.137, 7.541, 14.685], [0.935, 8.28, 11.742], [3.836, 9.195, 10.47], [8.089, 4.787, 9.464], [3.072, 6.487, 8.496], [7.533, 4.379, 7.998], [6.413, 3.929, 14.294], [8.498, 3.562, 5.684], [2.8, 2.696, 7.621], [1.905, 1.274, 9.792], [7.289, 5.898, 12.812], [5.221, 7.159, 11.808], [9.347, 2.106, 7.66], [7.524, 4.675, 6.412], [7.816, 4.586, 13.723], [7.769, 8.031, 7.741], [4.372, 10.018, 13.366], [6.704, 9.218, 7.771], [0.059, 6.751, 9.001], [5.216, 4.459, 12.031], [3.265, 4.152, 5.537], [8.193, 6.123, 6.028], [9.105, 8.671, 5.501], [5.555, 0.447, 12.782], [7.817, 9.738, 17.383], [0.85, 9.919, 11.474], [9.672, 3.42, 11.561], [9.963, 10.041, 5.814], [0.976, 9.902, 5.294], [5.645, 8.907, 6.586], [2.952, 1.328, 8.486], [5.564, 0.518, 11.129], [7.02, 10.438, 13.213], [5.085, 3.549, 13.41], [3.838, 7.704, 11.094], [0.559, 0.774, 10.598], [6.11, 5.772, 11.662], [9.343, 5.784, 9.38], [2.338, 2.895, 6.065], [10.485, 1.98, 11.514], [3.684, 6.56, 9.97], [6.854, 5.527, 10.25], [3.351, 7.867, 7.66], [0.69, 3.065, 5.932], [9.98, 10.101, 7.436], [4.397, 5.188, 6.175], [4.961, 10.204, 9.9], [6.016, 9.191, 9.225], [5.19, 1.981, 13.167], [5.934, 4.643, 5.972], [2.359, 10.478, 5.909], [3.961, 5.355, 7.743], [3.424, 9.337, 5.487], [2.252, 0.192, 7.541], [2.692, 1.472, 5.314], [4.458, 0.77, 8.75], [8.807, 7.499, 6.634], [10.143, 7.243, 7.497], [4.354, 6.725, 5.56], [0.285, 7.696, 10.338], [8.722, 4.98, 14.944], [8.68, 3.49, 10.238], [9.003, 0.622, 8.217], [7.481, 0.161, 7.788], [2.462, 7.701, 11.936], [3.968, 5.185, 23.277], [5.118, 3.434, 23.702], [7.834, 8.863, 19.468], [5.639, 3.606, 18.174], [0.599, 6.99, 18.057], [0.4, 10.124, 18.545], [10.368, 3.444, 23.706], [1.478, 0.089, 20.132], [1.927, 5.26, 17.728], [1.466, 3.518, 19.951], [2.676, 3.442, 23.653], [9.792, 5.406, 18.312], [5.439, 5.185, 21.888], [5.96, 8.575, 18.462], [9.74, 2.369, 16.826], [5.438, 8.687, 21.886], [10.365, 10.443, 23.701], [3.554, 10.033, 15.187], [7.923, 10.441, 23.651], [7.965, 8.691, 21.694], [5.44, 1.688, 21.883], [3.975, 3.414, 19.345], [2.674, 10.438, 23.648], [0.22, 7.318, 16.012], [1.873, 8.64, 18.175], [2.718, 1.694, 21.693], [9.22, 0.194, 19.435], [2.716, 8.692, 21.689], [9.242, 3.191, 19.39], [5.116, 10.437, 23.698], [5.113, 6.935, 23.701], [4.462, 4.188, 16.692], [2.807, 4.636, 15.797], [1.304, 10.443, 22.175], [2.783, 1.647, 19.606], [7.967, 5.189, 21.696], [10.364, 6.94, 23.702], [6.676, 7.989, 15.56], [7.922, 6.944, 23.652], [4.199, 8.863, 16.777], [6.557, 3.438, 22.176], [7.86, 1.659, 19.558], [1.307, 3.444, 22.178], [5.605, 0.157, 15.761], [7.408, 6.94, 19.999], [7.968, 1.693, 21.695], [6.77, 10.483, 20.114], [7.926, 3.441, 23.653], [2.87, 5.277, 19.628], [3.966, 8.686, 23.274], [9.217, 8.69, 23.279], [8.144, 5.082, 19.55], [6.553, 6.937, 22.177], [9.22, 5.19, 23.28], [2.672, 6.942, 23.644], [3.972, 1.687, 23.277], [4.068, 6.777, 19.347], [0.339, 3.543, 18.183], [6.555, 10.439, 22.176], [0.188, 8.692, 21.889], [1.352, 1.616, 18.124], [6.755, 3.506, 20.066], [1.343, 6.595, 19.968], [6.976, 5.039, 17.962], [9.22, 1.692, 23.28], [3.844, 8.707, 18.782], [0.19, 1.696, 21.89], [2.717, 5.187, 21.691], [1.302, 6.941, 22.173], [2.104, 8.819, 14.783], [3.98, 0.182, 19.13], [0.188, 5.191, 21.887], [6.701, 1.968, 17.915], [8.349, 0.172, 11.598], [8.192, 6.498, 16.52], [6.262, 9.266, 16.681], [0.592, 1.473, 15.817], [0.254, 4.646, 14.146], [7.644, 2.585, 15.928], [3.674, 3.968, 14.04], [8.527, 3.469, 12.76], [0.311, 7.804, 13.196], [9.608, 0.456, 9.746], [7.432, 8.257, 13.349], [9.742, 8.31, 18.732], [2.311, 4.653, 12.289], [2.45, 1.11, 15.531], [1.306, 3.406, 16.082], [0.179, 10.36, 16.498]]}, "structure_after_r2SCAN": {"cell_angstrom": [10.5, 10.5, 29.0], "elements": "O O O O O Si Si Si Si O Si Si O O O O O O O O Si Si O O Si Si O O O O Si O O Si Si O O Si O O Si Si Si Si O Si O O O O O O Si Si O O O Si O O O O O Si O O O O O Si O O Hf O Hf Hf Hf Hf O O O O O O O O O O O Hf O O O O O O O O O O O O O O Hf Hf Hf O O O O O Hf Hf Hf O O O O O Hf Hf Hf Hf Hf Hf O Hf O Hf Hf O O O O O Hf Hf O O Hf O O O O Ag Ag Mo Mo Ag Ag O O O O Ag O Ag O O O", "tags": "01101001111001001110010101100011110000111111101110000111000000000011100122111121112121122122212112121221121221212121121212212222112211112122211211111111111111111", "positions_angstrom": [[1.5, 6.109, 8.629], [0.221, 4.683, 11.623], [2.144, 6.724, 14.57], [9.453, 1.032, 5.302], [10.578, 2.114, 14.107], [4.208, 8.184, 6.307], [9.647, 2.476, 6.097], [1.118, 8.006, 14.57], [0.921, 8.411, 11.657], [3.82, 9.289, 10.459], [8.054, 4.865, 9.459], [3.072, 6.487, 8.496], [7.533, 4.379, 7.998], [6.373, 4.083, 14.202], [8.498, 3.562, 5.684], [2.8, 2.696, 7.621], [1.884, 1.358, 9.759], [7.296, 6.053, 12.716], [5.227, 7.326, 11.763], [9.347, 2.106, 7.66], [7.524, 4.675, 6.412], [7.776, 4.772, 13.695], [7.769, 8.031, 7.741], [4.399, 10.242, 13.323], [6.704, 9.218, 7.771], [0.066, 6.77, 9.0], [5.212, 4.64, 11.918], [3.265, 4.152, 5.537], [8.193, 6.123, 6.028], [9.105, 8.671, 5.501], [5.567, 0.681, 12.744], [7.82, 10.279, 17.15], [0.853, 10.037, 11.404], [9.63, 3.531, 11.571], [9.963, 10.041, 5.814], [0.976, 9.902, 5.294], [5.645, 8.907, 6.586], [2.952, 1.328, 8.486], [5.67, 0.555, 11.092], [7.044, 10.818, 13.296], [5.05, 3.771, 13.304], [3.811, 7.792, 11.072], [0.533, 0.88, 10.555], [6.112, 5.943, 11.584], [9.343, 5.812, 9.368], [2.338, 2.895, 6.065], [10.422, 2.077, 11.452], [3.688, 6.636, 9.957], [6.832, 5.707, 10.153], [3.351, 7.867, 7.66], [0.69, 3.065, 5.932], [9.98, 10.101, 7.436], [4.397, 5.188, 6.175], [4.993, 10.235, 9.906], [6.011, 9.188, 9.219], [5.06, 2.211, 12.967], [5.934, 4.643, 5.972], [2.359, 10.478, 5.909], [3.961, 5.355, 7.743], [3.424, 9.337, 5.487], [2.252, 0.192, 7.541], [2.692, 1.472, 5.314], [4.458, 0.77, 8.75], [8.807, 7.499, 6.634], [10.143, 7.243, 7.497], [4.354, 6.725, 5.56], [0.27, 7.787, 10.274], [8.629, 5.294, 14.899], [8.578, 3.581, 10.291], [9.003, 0.622, 8.217], [7.481, 0.161, 7.788], [2.421, 7.81, 11.882], [4.048, 5.852, 23.09], [5.198, 4.101, 23.515], [7.876, 9.519, 19.29], [5.739, 4.271, 17.948], [0.64, 7.614, 17.941], [0.447, 10.757, 18.395], [10.448, 4.111, 23.519], [1.552, 0.732, 19.956], [1.99, 5.892, 17.558], [1.533, 4.162, 19.765], [2.756, 4.109, 23.466], [9.847, 6.034, 18.159], [5.519, 5.852, 21.701], [5.955, 9.227, 18.34], [9.795, 2.972, 16.644], [5.518, 9.354, 21.699], [10.445, 11.11, 23.514], [3.496, 10.481, 15.095], [8.003, 11.108, 23.465], [8.045, 9.358, 21.507], [5.519, 2.356, 21.696], [4.043, 4.059, 19.099], [2.753, 11.106, 23.462], [0.183, 7.801, 15.877], [1.901, 9.273, 18.013], [2.797, 2.361, 21.507], [9.242, 0.848, 19.195], [2.796, 9.36, 21.502], [9.296, 3.83, 19.222], [5.195, 11.105, 23.512], [5.193, 7.603, 23.514], [4.588, 4.933, 16.484], [2.877, 5.213, 15.675], [1.384, 11.111, 21.989], [2.848, 2.296, 19.416], [8.046, 5.857, 21.51], [10.444, 7.607, 23.515], [6.551, 8.474, 15.428], [8.001, 7.611, 23.465], [4.159, 9.371, 16.671], [6.637, 4.105, 21.99], [7.899, 2.324, 19.371], [1.387, 4.111, 21.991], [5.54, 0.696, 15.657], [7.465, 7.602, 19.821], [8.048, 2.36, 21.508], [6.825, 11.149, 19.924], [8.005, 4.108, 23.466], [2.949, 5.898, 19.444], [4.046, 9.354, 23.088], [9.296, 9.358, 23.093], [8.192, 5.745, 19.366], [6.633, 7.604, 21.99], [9.299, 5.857, 23.094], [2.752, 7.61, 23.458], [4.051, 2.354, 23.09], [4.135, 7.409, 19.213], [0.374, 4.167, 18.021], [6.634, 11.106, 21.989], [0.268, 9.36, 21.703], [1.39, 2.224, 17.963], [6.801, 4.168, 19.864], [1.418, 7.238, 19.796], [7.039, 5.729, 17.784], [9.3, 2.36, 23.094], [3.841, 9.341, 18.705], [0.269, 2.363, 21.703], [2.797, 5.854, 21.505], [1.382, 7.608, 21.986], [1.992, 9.344, 14.608], [4.037, 0.836, 18.934], [0.267, 5.859, 21.701], [6.798, 2.642, 17.688], [8.408, 0.352, 11.702], [8.237, 7.079, 16.197], [6.225, 9.788, 16.541], [0.654, 2.051, 15.7], [0.179, 5.241, 14.224], [7.751, 2.24, 15.613], [3.654, 4.246, 13.961], [8.552, 3.626, 12.811], [0.24, 8.062, 13.109], [9.589, 0.494, 9.736], [7.475, 8.508, 13.314], [9.784, 8.946, 18.578], [2.065, 4.34, 12.515], [2.507, 1.626, 15.435], [1.411, 3.957, 15.987], [0.182, 10.941, 16.348]]}, "run_times": ["melt and quench of 2 cells with the learned potential PET-MAD, 64 runs (161 atoms): 1,907 to 6,423 s each on 4 vCPUs (AMD EPYC, Intel Xeon).", "r²SCAN relaxation, 124 runs (161 atoms): 119 to 1,151 s each on 16 vCPUs (AMD EPYC, Intel Xeon).", "HSE06 single point, 4 runs (161 atoms): 482 to 932 s each on 16 vCPUs (AMD EPYC, Intel Xeon)."]}